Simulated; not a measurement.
{"formula": "GaAlS3", "space_group": "Cc", "property": "surface energy and band edges", "of": {"face": "(0 1 0)", "termination": "GaS (out of GaAlS3), with AlS2 (out of GaAlS3) at 2.12 Å and GaAlS3 at 3.17 Å beneath it as cut"}, "method": {"name": "r²SCAN on a slab, with HSE06 for the band edges that are marked so", "program": "dft", "known_error": "In our tests on ten faces, ionisation energies were on average 0.4 eV off in HSE06 and 0.8 in r²SCAN, and up to 1.1 and 1.7 too low (MgO), and seven faces' affinities 0.3 and 0.4 eV off on average, and up to 0.9 and 1.2; the surface energy is untested."}, "notes": ["The cut isn't flat, but goes round some atoms.", "The cut breaks 8.8 Ga–S (2.32 to 2.33 Å) bonds per nm², for the two new faces together.", "The slab is bare and stoichiometric. A learned potential (PET-OMat) chose its cut and starting positions, from which r²SCAN relaxed it, with its middle held. A reconstruction may have been missed.", "The remaining notes are on the crystal's structure and ground state.", "The gap in r²SCAN is typically 20 to 30% too narrow, by our tests."], "caution": "Some of these results are doubtful; see the notes after them.", "structure": {"cell": {"a": 11.277, "b": 6.476, "c": 7.04, "beta": 121.31}, "sites": [["Ga", "4a", 0, 0.0996, 0], ["Al", "4a", 0.1583, 0.4325, 0.4885], ["S", "4a", 0.127, 0.09, 0.3844], ["S", "4a", 0.2933, 0.4208, 0.8701], ["S", "4a", 0.4588, 0.0887, 0.3562]], "relaxed_in": "r²SCAN", "starting_structure": "a calculated one, made by putting other elements into a structure from the Materials Project or the Crystallography Open Database and relaxing it with the learned potential PET-OMat", "slab": {"atoms": 60, "thickness_A": 19.4, "surface_cell": {"a": 7.04, "b": 9.71, "gamma": 97.0}}}, "values": {"surface_energy_J_per_m2": 0.58, "ionisation_energy_eV": 6.18, "electron_affinity_eV": 3.42, "ionisation_energy_hse06_eV": 6.58, "electron_affinity_hse06_eV": 3.23, "gap_at_face_eV": 2.76, "tensile_surface_stress_averaged_over_directions_N_per_m": -0.5, "outer_atoms_move_out_from_slab_middle_A": {"Ga": -0.68, "S": 0.08}}, "ground_state": {"method": "r²SCAN", "program": "dft", "energy_above_hull_meV_per_atom": 10, "magnetic_order": "none"}, "notes_on_the_results": {"notes": ["Relaxing forms new Ga–S bonds of 2.40 Å in place of severed ones.", "It moves Ga atoms by up to 1.2 Å, so the values are of a face that has rearranged, and may no longer end as it was cut.", "Another cut of this face gives 0.49 J/m².", "The remaining notes are on the crystal's structure and ground state.", "The crystal lies 10 meV per atom above another structure of this formula, one built by analogy with a form of GaCrSe₃, in space group Pnma."]}, "run_times": {"this_property": ["The learned potential PET-OMat, first guess at the structure, which DFT may not use (10 atoms): 11 s on 4 vCPUs (AMD EPYC).", "The learned potential PET-OMat, screening and relaxations of candidate slabs, 4 runs (at most 128 atoms): from 75 s (1 face) to 6.6 min (14 faces) on 16 vCPUs, summing to 11 min.", "r²SCAN single point, 16 runs: from 20 s (30 atoms, 12 k-points, cell with vacuum) to 5.3 min (80 atoms, 40 k-points, cell with vacuum) on 16 vCPUs, summing to 18 min.", "r²SCAN single point, 6 runs: from 8 s (10 atoms, 72 k-points) to 51 s (40 atoms, 4 k-points, cell with vacuum) on 4 vCPUs, summing to 2.5 min.", "r²SCAN relaxation in a fixed cell, 7 runs (cell with vacuum): from 18 s (30 atoms, 9 k-points, 7 steps) to 5.0 min (40 atoms, 36 k-points, 7 steps) on 16 vCPUs, summing to 8.3 min.", "r²SCAN single point with band energies, 3 runs (cell with vacuum): from 52 s (60 atoms, 9 k-points, bands at 17 k-points) to 96 s (40 atoms, 72 k-points, bands at 20 k-points) on 16 vCPUs, summing to 3.8 min.", "r²SCAN single point with band energies, 2 runs (10 atoms, bands at 1 k-point): 6 s (48 k-points) and 7 s (36 k-points) on 4 vCPUs (AMD EPYC).", "HSE06 single point with band energies (10 atoms, 48 k-points, bands at 5 k-points): 17 s on 16 vCPUs (AMD EPYC).", "HSE06 single point, 3 runs (cell with vacuum): from 35 s (40 atoms, 4 k-points) to 99 s (30 atoms, 12 k-points) on 16 vCPUs, summing to 3.3 min.", "Together these used 12 vCPU-hours.", "These runs were for 5 cuts of its faces together."]}}